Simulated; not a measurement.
{"formula": "BiFe2InO6", "space_group": "R3", "property": "infrared spectrum", "method": {"name": "r²SCAN+U (U = 2.5 eV on Fe), from the harmonic vibrations at Γ and the Born charges, with those charges from Berry phases, and with the electronic permittivity in HSE06", "program": "dft", "known_error": "In our tests of r²SCAN on 200 measured infrared and Raman lines of 41 crystals, half of the frequencies were within 1.6% and nine in ten within 7%, soft ones worst, but no intensity was compared with a measurement; none of those tests was on a magnet."}, "notes": ["In our tests HSE06's electronic permittivity was 5% below the measured one in MnO, and 7 to 25% below PBEsol+U's in four oxides.", "By symmetry, the optical modes are 9A + 9E, seen in both Raman and infrared spectra.", "Only a few kinds of bond are examined in naming a mode's motion, so it may also stretch others.", "The lines are at their harmonic, transverse frequencies. Stability away from Γ wasn't calculated. Intensities are areas, averaged over directions and for a mole of the formula as it's written. A relative one has the largest as 100. Brackets give the direction of the field that is absorbed. Only the main shares of the kinetic energy are given.", "r²SCAN can greatly overstate the polar distortion of a salt of Pb or Bi, and the frequencies and the static permittivity may then be well off.", "The values leave out spin–orbit coupling.", "The remaining notes are on the crystal's structure and ground state.", "In our tests on oxides, the gap in r²SCAN with a U missed measured ones by 0.5 eV on average, and was about as often too wide as too narrow.", "r²SCAN+U can choose the wrong magnetic order, or give one to a crystal that really has none."], "structure": {"cell": {"a": 5.43, "c": 13.953}, "sites": [["Bi", "3a", 0, 0, 0], ["Fe", "3a", 0, 0, 0.2253], ["Fe", "3a", 0, 0, 0.7244], ["In", "3a", 0, 0, 0.5081], ["O", "9b", 0.0527, 0.7023, 0.7912], ["O", "9b", 0.0933, 0.3506, 0.2917]], "relaxed_in": "r²SCAN+U (U = 2.5 eV on Fe)", "starting_structure": "a calculated one from the Alexandria database"}, "values": {"infrared_active_lines": 18, "strongest_line_cm-1": 282, "its_intensity_km_per_mol": 3866, "total_intensity_km_per_mol": 10840, "highest_polar_longitudinal_frequency_cm-1": 657, "lines": [{"frequency_cm-1": 118, "symmetry": "A (∥ c)", "relative_intensity": 0, "raman_active": true, "kinetic_energy": "Bi 50%, In 31%"}, {"frequency_cm-1": 123, "symmetry": "E (⊥ c)", "relative_intensity": 12, "raman_active": true, "kinetic_energy": "Bi 56%, In 24%"}, {"frequency_cm-1": 182, "symmetry": "A (∥ c)", "relative_intensity": 4, "raman_active": true, "kinetic_energy": "Fe 43%, In 36%"}, {"frequency_cm-1": 201, "symmetry": "E (⊥ c)", "relative_intensity": 6, "raman_active": true, "kinetic_energy": "In 43%, Fe 42%"}, {"frequency_cm-1": 240, "symmetry": "E (⊥ c)", "relative_intensity": 10, "raman_active": true, "kinetic_energy": "O 75%, Fe 22%"}, {"frequency_cm-1": 273, "symmetry": "E (⊥ c)", "relative_intensity": 9, "raman_active": true, "kinetic_energy": "O 55%, Fe 43%"}, {"frequency_cm-1": 273, "symmetry": "A (∥ c)", "relative_intensity": 55, "raman_active": true, "kinetic_energy": "O 66%, Fe 31%", "motion": "stretches Fe–O"}, {"frequency_cm-1": 282, "symmetry": "E (⊥ c)", "relative_intensity": 100, "raman_active": true, "kinetic_energy": "O 54%, Fe 39%"}, {"frequency_cm-1": 286, "symmetry": "A (∥ c)", "relative_intensity": 3, "raman_active": true, "kinetic_energy": "Fe 71%, O 20%"}, {"frequency_cm-1": 321, "symmetry": "A (∥ c)", "relative_intensity": 0, "raman_active": true, "kinetic_energy": "O 83%"}, {"frequency_cm-1": 336, "symmetry": "E (⊥ c)", "relative_intensity": 27, "raman_active": true, "kinetic_energy": "O 95%"}, {"frequency_cm-1": 400, "symmetry": "A (∥ c)", "relative_intensity": 11, "raman_active": true, "kinetic_energy": "O 98%"}, {"frequency_cm-1": 403, "symmetry": "E (⊥ c)", "relative_intensity": 9, "raman_active": true, "kinetic_energy": "O 87%", "motion": "stretches Fe–O"}, {"frequency_cm-1": 462, "symmetry": "E (⊥ c)", "relative_intensity": 19, "raman_active": true, "kinetic_energy": "O 94%", "motion": "stretches Fe–O"}, {"frequency_cm-1": 463, "symmetry": "A (∥ c)", "relative_intensity": 2, "raman_active": true, "kinetic_energy": "O 99%", "motion": "stretches Fe–O"}, {"frequency_cm-1": 528, "symmetry": "E (⊥ c)", "relative_intensity": 8, "raman_active": true, "kinetic_energy": "O 98%", "motion": "stretches Fe–O"}, {"frequency_cm-1": 534, "symmetry": "A (∥ c)", "relative_intensity": 5, "raman_active": true, "kinetic_energy": "O 99%"}, {"frequency_cm-1": 646, "symmetry": "A (∥ c)", "relative_intensity": 1, "raman_active": true, "kinetic_energy": "O 99%", "motion": "stretches Fe–O"}]}, "ground_state": {"method": "r²SCAN+U", "program": "dft", "energy_above_hull_meV_per_atom": 52, "magnetic_order": "ferrimagnetic"}, "notes_on_the_results": {"notes": ["The Born charges, as means over directions and each element's atoms, are 4.79 for Bi, 3.93 for Fe, 3.57 for In and −2.70 for O. A line's dipole needn't follow from the mean Born charges, since their principal values run from −3.55 to −1.68 for O."]}, "run_times": {"this_property": ["r²SCAN+U finite-difference Γ-point phonons with their ground state (10 atoms, 5×5×5 k-mesh, spin-polarised): 1.9 min on 16 vCPUs (Intel Xeon).", "r²SCAN+U single point with Berry-phase polarisation (10 atoms, 6×6×6 k-mesh, spin-polarised): 35 s on 4 vCPUs (Intel Xeon).", "r²SCAN+U single point with Berry-phase polarisation, 20 runs (10 atoms, 6×6×6 k-mesh, spin-polarised): 7 to 25 s each on 16 vCPUs, summing to 5.4 min.", "HSE06 single point (10 atoms, 50 k-points, spin-polarised): 10 s on 16 vCPUs (AMD EPYC).", "HSE06 DFPT permittivity and Born charges with their ground state (10 atoms, 50 k-points, further k-points of its own for the field's response, spin-polarised): 84 s on 16 vCPUs (AMD EPYC).", "Together these used 2.4 vCPU-hours."]}}